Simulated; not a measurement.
{"material": "amorphous SiO₂/largely crystalline HfO₂ with an oxide layer of 75% U and 25% Te", "family": "dipole layers between amorphous silica and largely crystalline hafnia", "design": {"dopant": "Te", "codopant": "U", "share": 75}, "added_cations_1e14_per_cm2": {"Te": 1.81, "U": 5.44}, "method": "Learned potentials made this structure. NEP89 quenched the two films, and PET-MAD relaxed them, and then, with every mass set to 25 u, melted the middle of the stack at 5000 K, held it at 3200 K for 4.5 ps, cooled it to 1400 K in 9 ps and then to 100 K, and relaxed it. r²SCAN at 500 eV (PAW, Γ point, dipole correction) then relaxed it for up to 12 steps, towards 0.12 eV/Å. Atoms tagged 0 stayed where the potentials put them, and those tagged 2 moved as one body. The undoped stacks' and crystalline oxides' values were calculated beforehand in the DFT code, with the same PAW files. A threshold shift is the vacuum step of a blank, which is the same stack with a layer of HfO₂, less this stack's.", "check_against_measurements": "This method missed its check: for six elements, differences between mean shifts were 0.32 V off, where 0.25 was allowed and predicting no change gives 0.44. That supports a large change's direction, and not its size. The other quantities are unchecked. No measured shift was compared for Te. No measured shift was compared for U.", "limits": "There is no silicon channel, gate metal or fixed charge, and the layer was put at the interface by hand. The potentials have no explicit long-range electrostatics. PET-MAD's energies favour large dipoles more than r²SCAN's do, so it probably exaggerates differences between layers. The slab's free faces can set its gap. The melt's height is fixed by an assumed volume for each oxide, which the added thickness mostly repeats.", "note": "This is one small glass. Its step scatters from glass to glass by 0.6 to 1.2 V, depending on the layer, so only the mean of many is a prediction. A state's shares are as the DFT code divides it among the atoms, and another division would give other shares.", "zero_of_the_shifts": "The blank only adds HfO₂ to HfO₂, which should shift nothing, yet its vacuum step lies 0.26 ± 0.05 V from that of the stack with no layer, for an unknown cause. So the zero of these shifts is unsure by about that much, and those from the blank were mostly more negative than the measured ones.", "threshold_shift_of_all_cells_V": {"mean": -0.305, "standard_error": 0.071, "cells": 121, "mean_from_the_stack_with_no_layer": -0.029}, "r2SCAN": {"vacuum_step_hafnia_less_silica_eV": -0.903, "slab_gap_eV": 1.308, "highest_filled_state_shares": {"Si": 0.01, "O": 0.78, "Hf": 0.02, "U": 0.03, "Te": 0.16}, "lowest_empty_state_shares": {"Si": 0.0, "O": 0.09, "Hf": 0.0, "U": 0.9, "Te": 0.0}, "threshold_shift_V": -0.624, "largest_force_left_eV_per_angstrom": 0.796, "dopants": {"Te": {"effective_coordination_number": 3.52, "oxygen_bond_angstrom": 1.944, "share_of_its_oxygens_on_Si": 0.29, "share_of_its_oxygens_on_Hf": 0.43}, "U": {"effective_coordination_number": 4.21, "oxygen_bond_angstrom": 1.995, "share_of_its_oxygens_on_Si": 0.22, "share_of_its_oxygens_on_Hf": 0.48}}, "Si_O_Si_bridges": 42, "oxygens_on_one_Si": 12, "O_O_bonds": 0}, "structure_from_the_learned_potentials": {"cell_angstrom": [10.5, 10.5, 31.0], "elements": "Si Si O O Si O Si O Si Si O O O O O O Si O O Si O O Si O O O O O Si O O O O Si O O Si Si O O Si O Si Si O O Si Si O O O O O O Si O O O O O O O Si O O Si O Si Si O O Si O O O Hf Hf O Hf Hf O Hf Hf O O O O O O Hf O O O O O O O O O Hf Hf O O O Hf Hf O O O Hf O O O O Hf O Hf O O Hf Hf O Hf Hf Hf Hf O O O O O Hf O Hf O O O O O Hf O O O Hf O U O Te U O U O U O O O O U O Te O O O O U O O O O O O O O O", "tags": "101011110001111000100001101100000001100111100011101010011100011000010001112212221112122122111221222121121112122221211122121121211122221121211122111111111111111111111111111111", "positions_angstrom": [[10.029, 2.885, 12.436], [3.743, 7.962, 6.51], [9.084, 7.47, 13.329], [6.683, 7.696, 8.405], [10.112, 8.571, 12.712], [1.271, 7.816, 9.842], [5.513, 8.23, 11.611], [2.717, 5.624, 9.563], [7.82, 4.75, 7.563], [2.595, 2.684, 7.839], [5.491, 1.182, 6.676], [9.782, 9.915, 13.554], [3.434, 2.874, 12.877], [5.044, 6.74, 16.678], [5.7, 9.622, 10.745], [7.615, 5.301, 9.081], [2.109, 6.927, 8.819], [10.08, 1.79, 8.675], [6.048, 6.928, 10.761], [6.416, 6.373, 9.289], [4.412, 10.348, 8.638], [3.906, 3.559, 8.158], [4.159, 0.345, 7.102], [6.513, 8.32, 12.888], [4.885, 4.102, 15.105], [9.396, 4.462, 7.399], [0.556, 0.608, 15.554], [9.646, 1.964, 13.744], [6.806, 7.455, 6.793], [1.114, 6.364, 7.687], [6.284, 1.548, 9.172], [2.072, 2.208, 9.275], [2.573, 7.153, 5.657], [4.028, 4.717, 9.279], [5.128, 5.672, 8.626], [0.207, 1.998, 11.231], [10.496, 8.81, 9.723], [6.64, 1.864, 7.607], [7.368, 5.939, 6.537], [1.228, 8.293, 12.838], [7.0, 1.041, 16.176], [8.281, 4.094, 15.276], [7.498, 7.367, 13.792], [9.496, 8.738, 6.865], [3.752, 9.564, 6.21], [1.523, 3.654, 7.166], [9.732, 0.619, 14.638], [0.688, 1.44, 9.784], [4.439, 4.058, 10.674], [0.493, 5.216, 5.47], [3.728, 6.788, 19.52], [6.892, 3.44, 7.33], [10.174, 3.092, 17.231], [9.544, 8.254, 8.426], [1.056, 6.641, 6.095], [9.703, 8.706, 11.131], [0.691, 10.303, 9.704], [3.937, 7.974, 12.036], [3.296, 7.754, 8.074], [2.926, 1.389, 6.948], [8.011, 1.134, 7.21], [8.458, 6.284, 17.617], [4.488, 2.814, 11.68], [10.473, 7.84, 5.912], [5.292, 7.533, 6.177], [9.605, 1.288, 7.181], [10.063, 10.273, 6.8], [5.262, 0.443, 9.891], [0.107, 3.94, 6.462], [7.954, 8.522, 6.323], [10.096, 2.412, 6.073], [2.79, 7.796, 13.226], [3.056, 5.006, 17.511], [5.819, 10.399, 16.258], [2.027, 4.021, 23.713], [8.747, 0.52, 25.095], [9.761, 0.609, 21.414], [4.746, 7.526, 23.52], [3.5, 0.522, 25.105], [6.161, 2.272, 23.994], [8.559, 3.799, 19.408], [7.28, 2.299, 19.934], [1.932, 2.314, 20.345], [9.998, 4.024, 23.509], [3.537, 9.172, 21.205], [9.997, 0.523, 23.513], [4.796, 2.275, 25.471], [8.681, 9.206, 21.684], [4.746, 0.526, 23.517], [0.914, 5.772, 23.995], [4.343, 2.488, 17.111], [9.359, 8.265, 19.508], [8.419, 0.565, 19.881], [9.995, 7.523, 23.51], [2.026, 7.524, 23.715], [5.869, 0.482, 19.818], [10.044, 2.275, 25.469], [7.604, 9.273, 25.519], [7.604, 5.768, 25.524], [4.788, 0.594, 17.988], [6.161, 9.272, 23.997], [0.471, 6.21, 18.404], [3.224, 3.915, 19.822], [2.354, 2.272, 25.53], [9.916, 7.503, 21.434], [1.883, 9.54, 20.085], [3.342, 5.68, 21.664], [2.355, 9.273, 25.529], [1.288, 7.575, 20.438], [3.499, 7.522, 25.107], [7.276, 0.522, 23.703], [4.746, 4.03, 23.519], [2.026, 0.522, 23.717], [5.972, 9.287, 21.825], [0.913, 2.272, 23.998], [5.963, 2.246, 21.79], [7.351, 9.315, 20.174], [5.838, 5.69, 21.849], [10.045, 9.268, 25.469], [8.75, 7.519, 25.096], [9.644, 4.178, 21.307], [7.603, 2.27, 25.518], [4.57, 0.487, 21.4], [4.866, 7.388, 21.216], [0.912, 9.271, 23.998], [1.323, 4.918, 14.45], [7.276, 4.022, 23.704], [0.717, 9.499, 21.822], [1.286, 8.922, 18.212], [2.209, 3.396, 15.308], [7.273, 7.52, 23.711], [3.499, 4.022, 25.106], [10.045, 5.77, 25.466], [8.749, 4.02, 25.094], [0.659, 5.683, 21.871], [0.7, 0.712, 19.918], [4.796, 5.773, 25.481], [2.992, 0.725, 14.45], [2.353, 5.773, 25.526], [4.688, 3.965, 21.393], [5.936, 3.04, 12.459], [6.577, 4.5, 17.346], [4.798, 9.275, 25.476], [6.159, 5.77, 24.002], [8.573, 3.531, 12.166], [3.937, 2.427, 14.933], [0.653, 2.273, 21.903], [2.12, 9.858, 15.627], [4.808, 4.594, 17.635], [3.396, 2.221, 21.727], [9.341, 4.643, 17.421], [5.69, 3.627, 19.631], [2.097, 5.735, 20.041], [8.741, 5.946, 21.255], [7.51, 9.234, 17.957], [6.41, 1.989, 14.956], [2.552, 6.266, 13.694], [6.204, 8.124, 17.165], [8.607, 2.416, 21.555], [10.216, 7.899, 17.85], [3.349, 8.696, 14.457], [3.264, 0.738, 19.651], [0.707, 3.991, 19.93], [6.271, 7.653, 19.767], [7.204, 3.763, 13.814], [7.333, 7.79, 15.348], [7.042, 5.823, 13.51], [6.879, 1.643, 17.694], [3.02, 0.323, 16.942], [8.451, 0.548, 15.642], [0.033, 5.497, 15.781], [4.45, 1.374, 10.948], [4.7, 9.098, 18.156], [0.516, 4.063, 12.899]]}, "structure_after_r2SCAN": {"cell_angstrom": [10.5, 10.5, 31.0], "elements": "Si Si O O Si O Si O Si Si O O O O O O Si O O Si O O Si O O O O O Si O O O O Si O O Si Si O O Si O Si Si O O Si Si O O O O O O Si O O O O O O O Si O O Si O Si Si O O Si O O O Hf Hf O Hf Hf O Hf Hf O O O O O O Hf O O O O O O O O O Hf Hf O O O Hf Hf O O O Hf O O O O Hf O Hf O O Hf Hf O Hf Hf Hf Hf O O O O O Hf O Hf O O O O O Hf O O O Hf O U O Te U O U O U O O O O U O Te O O O O U O O O O O O O O O", "tags": "101011110001111000100001101100000001100111100011101010011100011000010001112212221112122122111221222121121112122221211122121121211122221121211122111111111111111111111111111111", "positions_angstrom": [[10.216, 2.762, 12.291], [3.743, 7.962, 6.51], [9.214, 7.284, 13.007], [6.683, 7.696, 8.405], [10.292, 8.413, 12.564], [1.273, 7.783, 9.85], [5.612, 8.26, 11.558], [2.719, 5.617, 9.569], [7.82, 4.75, 7.563], [2.595, 2.684, 7.839], [5.491, 1.182, 6.676], [10.093, 9.678, 13.534], [3.573, 3.038, 12.96], [5.866, 6.482, 16.616], [5.783, 9.666, 10.726], [7.615, 5.301, 9.081], [2.109, 6.927, 8.819], [10.08, 1.79, 8.675], [6.123, 6.927, 10.76], [6.416, 6.373, 9.289], [4.412, 10.348, 8.638], [3.906, 3.559, 8.158], [4.159, 0.345, 7.102], [6.64, 8.302, 12.819], [5.487, 3.921, 15.046], [9.396, 4.462, 7.399], [1.278, 0.754, 14.835], [9.749, 1.806, 13.532], [6.806, 7.455, 6.793], [1.114, 6.364, 7.687], [6.284, 1.548, 9.172], [2.072, 2.208, 9.275], [2.573, 7.153, 5.657], [4.028, 4.717, 9.279], [5.128, 5.672, 8.626], [0.283, 1.749, 11.166], [10.549, 8.813, 9.645], [6.64, 1.864, 7.607], [7.368, 5.939, 6.537], [1.365, 8.006, 12.628], [7.765, 0.917, 16.067], [8.862, 4.199, 14.837], [7.677, 7.289, 13.582], [9.496, 8.738, 6.865], [3.752, 9.564, 6.21], [1.523, 3.654, 7.166], [10.236, 0.534, 14.394], [0.74, 1.353, 9.689], [4.526, 4.068, 10.674], [0.493, 5.216, 5.47], [4.615, 6.62, 19.273], [6.892, 3.44, 7.33], [10.576, 2.785, 16.818], [9.544, 8.254, 8.426], [1.056, 6.641, 6.095], [9.799, 8.834, 11.064], [0.819, 10.245, 9.471], [4.036, 8.013, 11.913], [3.296, 7.754, 8.074], [2.926, 1.389, 6.948], [8.011, 1.134, 7.21], [9.207, 6.175, 17.203], [4.579, 2.843, 11.712], [10.473, 7.84, 5.912], [5.292, 7.533, 6.177], [9.605, 1.288, 7.181], [10.063, 10.273, 6.8], [5.257, 0.466, 9.895], [0.107, 3.94, 6.462], [7.954, 8.522, 6.323], [10.096, 2.412, 6.073], [2.915, 7.591, 13.034], [3.874, 4.82, 17.408], [6.592, 10.281, 16.078], [3.053, 3.774, 23.438], [9.773, 0.273, 24.82], [10.734, 0.369, 21.15], [5.772, 7.278, 23.245], [4.526, 0.275, 24.83], [7.187, 2.024, 23.72], [9.485, 3.614, 19.139], [8.225, 2.094, 19.69], [2.894, 2.057, 20.096], [11.024, 3.777, 23.234], [4.489, 8.921, 20.967], [11.023, 0.276, 23.238], [5.822, 2.028, 25.196], [9.66, 8.975, 21.433], [5.772, 0.279, 23.242], [1.94, 5.525, 23.72], [5.17, 2.3, 17.023], [10.233, 8.012, 19.23], [9.344, 0.335, 19.642], [11.021, 7.276, 23.235], [3.052, 7.277, 23.44], [6.778, 0.202, 19.585], [11.07, 2.027, 25.194], [8.63, 9.026, 25.244], [8.63, 5.521, 25.249], [5.614, 0.389, 17.832], [7.187, 9.025, 23.722], [1.236, 5.941, 18.092], [4.194, 3.661, 19.585], [3.38, 2.025, 25.256], [10.872, 7.27, 21.169], [2.845, 9.265, 19.812], [4.314, 5.454, 21.381], [3.381, 9.026, 25.255], [2.176, 7.306, 20.097], [4.525, 7.275, 24.832], [8.302, 0.275, 23.428], [5.772, 3.782, 23.244], [3.052, 0.275, 23.442], [6.948, 9.009, 21.564], [1.94, 2.025, 23.724], [6.951, 2.008, 21.51], [8.315, 9.109, 19.94], [6.819, 5.475, 21.572], [11.072, 9.021, 25.194], [9.776, 7.271, 24.821], [10.623, 3.942, 21.033], [8.629, 2.022, 25.243], [5.525, 0.235, 21.174], [5.793, 7.143, 20.992], [1.939, 9.024, 23.723], [2.098, 4.374, 14.08], [8.302, 3.775, 23.43], [1.707, 9.227, 21.539], [2.186, 8.661, 17.96], [2.967, 3.027, 15.4], [8.299, 7.273, 23.436], [4.525, 3.775, 24.831], [11.071, 5.522, 25.191], [9.775, 3.772, 24.819], [1.667, 5.43, 21.573], [1.655, 0.45, 19.647], [5.822, 5.526, 25.206], [3.772, 0.456, 14.143], [3.379, 5.526, 25.251], [5.656, 3.74, 21.151], [6.034, 2.833, 12.532], [7.418, 4.226, 17.03], [5.824, 9.028, 25.201], [7.185, 5.523, 23.728], [8.816, 3.538, 12.008], [4.606, 2.119, 14.895], [1.643, 2.023, 21.636], [2.626, 9.9, 15.439], [5.651, 4.366, 17.456], [4.376, 1.971, 21.462], [10.003, 4.452, 17.034], [6.666, 3.481, 19.401], [3.031, 5.464, 19.735], [9.716, 5.701, 21.032], [8.322, 9.08, 17.742], [7.16, 1.927, 14.894], [2.912, 6.027, 13.355], [7.013, 7.878, 17.116], [9.61, 2.184, 21.276], [11.11, 7.662, 17.583], [3.368, 8.384, 14.375], [4.18, 0.478, 19.415], [1.685, 3.738, 19.653], [7.136, 7.469, 19.422], [7.52, 3.725, 13.678], [7.748, 7.753, 15.125], [7.115, 5.755, 13.41], [7.67, 1.486, 17.583], [3.821, 0.411, 16.553], [9.232, 0.417, 15.651], [0.861, 5.004, 15.473], [4.443, 1.405, 10.958], [5.369, 8.917, 17.855], [0.854, 3.79, 12.725]]}, "run_times": ["melt and quench of 2 cells with the learned potential PET-MAD, 64 runs (174 atoms): 2,227 to 6,177 s each on 4 vCPUs (AMD EPYC, Intel Xeon).", "r²SCAN relaxation, 127 runs (174 atoms): 573 to 6,241 s each on 16 vCPUs (AMD EPYC, Intel Xeon).", "HSE06 single point, 4 runs (174 atoms): 844 to 1,177 s each on 16 vCPUs (AMD EPYC)."]}